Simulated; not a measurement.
{"material": "amorphous Si₂N₂O", "defect": "interstitial H", "method": "These results are calculated by density functional theory, in the hybrid HSE06 unless a key names another functional. The film is modelled by 6 periodic cells, with no surface, which were chosen from 32 for a low energy, a wide gap and few dangling bonds. First the learned potential PET-MAD-S 1.6 quenched 1 from the melt at about 60 K/ps, with springs to keep hot anions from pairing; learned NEP potentials quenched 5 from the melt at about 4 K/ps and a chosen density, with springs against gas molecules, and the learned PET-MAD-S 1.6 annealed those. r²SCAN then aged each by keeping whichever of over 100 local disturbances lowered it, and r²SCAN+rVV10 relaxed it to zero stress. Plain r²SCAN then relaxed its atoms once more. Each site is a random hollow of a cell. The film only relaxes about the defect, and isn't melted or annealed with it, so an impurity that was there during growth may be bonded otherwise. The search can move the defect by a bond or more, and to another place at each charge. Our plane-wave PAW DFT code relaxed each charge at fixed volume and spin, first in r²SCAN (500 eV) from distorted starts and from the neighbouring charges' structures, and then in HSE06 (450 eV) from the best of those, at the k-point (¼, ¼, ¼), with Γ too for the band edges. Spin–orbit coupling and zero-point motion are left out. Charged cells have Kumagai and Oba's correction, and vertical levels that of Gake et al., both in our own code, with the film's dielectric constants from perturbation theory in r²SCAN, at Γ in one to three of its cells.", "known_error": "In our tests, mostly on vacancies, H and main-group guests in oxides and nitrides, a site's thermodynamic level in HSE06 moved by 0.05 eV in VASP at the same structures (root mean square), by 0.2 in a cell four times as large, and by 0.2 with 60% more starts, which moved a mean of six sites by 0.1. Most hardly moved, and a few by 1 eV or more. Those starts moved HSE06's vertical levels by 0.4 eV, and formation energies in both HSE06 and r²SCAN by 0.2, apart from two sites in Si₃N₄. Where we compared them, HSE06's gaps of such cells lay from about 1.5 eV under measured ones (SiO₂ and AlN) to about 1 over (Nb₂O₅), so whether a level near an edge is in a real film's gap isn't settled.", "check_against_measurements": "We found no measured level of an identified defect in an amorphous nitride. In HSE06, eleven vertical levels in amorphous oxides were 0.9 eV from measured absorption, photoemission and detrapping energies (root mean square), which misses our bar of 0.6, though an absorption also has the attraction that these leave out. The error in a change was 1.2 eV, against 2.1 for predicting none. HSE06's thermodynamic levels in two silicate glasses failed against redox potentials in melts: under 80% of pairs were in order, and changes were worse than predicting none. A melt compensates each charge and these cells don't, and the errors follow the defect's charge, by about 1 eV for each unit.", "definitions": "A level is the Fermi level at which two relaxed charges are equal in energy, whatever barrier lies between them. A vertical level keeps the atoms of its first charge, and has no attraction between electron and hole. Each method's edges are its own highest filled and lowest empty levels of the same cell with nothing added. They can be tail states, and they and the film's own traps can lie on the miscoordinated atoms that a fast quench leaves. U is the level at which a charge gains an electron less that at which it loses one. It is given only at sites where every carrier is on or beside the defect, so its mean needn't be the difference of the mean levels. A carrier counts as spread if under about half of it lies in a sphere of 15 atoms' volume. So small a cell can't hold a shallow, hydrogen-like state. A state with no unpaired electron is spin-restricted. Each method has its own state of each charge, which is the lowest that it found, except that one with a spread carrier has to be 0.7 eV lower to count, and one with a carrier trapped elsewhere 0.5 eV. Charges that weren't tried can be lower, as the film itself can trap further carriers. A bond is any contact within 0.45 Å of the covalent radii's sum that no third atom bridges at over 80°. Formation energies have the Fermi level at the method's own valence edge, and exchange atoms with H₂ molecules. They leave out what the glass itself gained, where undoing the defect shows a gain. An atom's spin or share is that in its Voronoi cell.", "charges_tried": ["+1", "0", "−1"], "site": "5 of 12", "place_angstrom": [3.68, 3.21, 4.56], "the_host_cells_atoms_by_number_of_bonds_in_r2scan": {"N": {"2": 1, "3": 41, "4": 2}, "O": {"2": 22}, "Si": {"4": 43, "5": 1}}, "structure_before_relaxing_made_from_the_r2scan_host": {"lattice_angstrom": [[11.337, 0.254, -0.166], [0.25, 10.984, -0.148], [-0.163, -0.148, 10.613]], "positions_angstrom": {"N1": [8.77, 9.13, 2.86], "N2": [8.17, 6.69, 4.06], "N3": [2.21, 6.44, 2.21], "N4": [10.74, 3.15, 1.56], "N5": [10.92, 9.67, 0.27], "N6": [0.51, 2.91, 10.1], "N7": [9.17, 7.46, 9.51], "N8": [11.46, 5.09, 3.51], "N9": [9.17, 4.62, 10.14], "N10": [5.64, 9.97, 2.73], "N11": [2.77, 4.83, 10.33], "N12": [8.68, 7.69, 6.68], "N13": [3.48, 1.18, 2.65], "N14": [6.34, 8.63, 5.38], "N15": [10.79, 10.63, 2.88], "N16": [7.32, 0.22, 6.13], "N17": [9.13, 4.55, 5.44], "N18": [8.39, 0.29, 0.86], "N19": [7.36, 4.24, 8.06], "N20": [2.13, 9.41, 2.17], "N21": [6.39, 2.25, 1.66], "N22": [6.63, 4.73, 0.22], "N23": [3.69, 10.61, 0.24], "N24": [2.83, 3.4, 8.26], "N25": [6.66, 5.74, 5.85], "N26": [4.66, 9.15, 8.93], "N27": [-0.02, 8.02, 7.86], "N28": [7.24, 9.33, 8.19], "N29": [7.6, 2.59, 5.81], "N30": [10.2, 1.32, 5.37], "N31": [10.31, 1.21, 9.96], "N32": [4.44, 4.2, 2.03], "N33": [9.78, 2.94, 7.61], "N34": [3.45, 2.3, 0.21], "N35": [5.73, 0.41, 10.11], "N36": [-0.3, 5.66, 1.09], "N37": [4.19, 8.08, 0.94], "N38": [4.15, 10.43, 4.59], "N39": [1.0, 0.55, 1.45], "N40": [5.65, 1.64, 4.31], "N41": [7.08, 4.03, 3.27], "N42": [8.21, 1.09, 3.54], "N43": [3.41, 0.74, 8.56], "N44": [2.04, 3.66, 2.07], "O45": [8.64, 6.83, 1.38], "O46": [0.62, 1.98, 3.82], "O47": [2.84, 9.79, 6.75], "O48": [6.75, 6.8, 8.35], "O49": [4.02, 7.91, 3.65], "O50": [6.67, 9.06, 0.22], "O51": [5.06, 2.29, 6.97], "O52": [0.52, 1.46, 7.72], "O53": [2.27, 8.54, 9.3], "O54": [2.73, 1.44, 6.12], "O55": [5.36, 10.58, 6.89], "O56": [0.43, 7.13, 10.02], "O57": [11.25, 7.84, 2.88], "O58": [0.29, 3.57, 5.98], "O59": [11.05, 6.5, 5.73], "O60": [10.46, 8.98, 5.14], "O61": [1.41, 10.69, 4.75], "O62": [4.72, 5.31, 7.98], "O63": [9.66, 9.9, 8.8], "O64": [2.25, 6.2, 8.05], "O65": [7.69, 2.3, 9.94], "O66": [6.42, 7.59, 2.35], "Si67": [3.5, 2.73, 1.89], "Si68": [10.39, 7.86, 6.36], "Si69": [8.01, 7.57, 2.63], "Si70": [0.58, 3.35, 2.93], "Si71": [7.11, 1.43, 0.35], "Si72": [10.76, 5.04, 5.11], "Si73": [2.3, 3.22, 9.9], "Si74": [8.93, 10.81, 2.35], "Si75": [6.29, 5.47, 7.53], "Si76": [9.74, 10.73, 10.17], "Si77": [7.59, 3.95, 9.79], "Si78": [2.58, -0.01, 1.77], "Si79": [4.69, 0.44, 3.59], "Si80": [3.08, 7.94, 2.29], "Si81": [6.16, 4.05, 1.64], "Si82": [10.33, 8.99, 3.55], "Si83": [6.17, 1.63, 5.98], "Si84": [8.44, 3.68, 6.85], "Si85": [0.15, 1.75, 0.7], "Si86": [1.32, 7.36, 8.69], "Si87": [10.75, 4.36, 0.34], "Si88": [8.49, 1.17, 5.27], "Si89": [0.49, 6.15, 2.53], "Si90": [9.52, 6.41, 0.11], "Si91": [6.78, 9.85, 6.6], "Si92": [10.94, 2.48, 6.42], "Si93": [6.19, 9.74, 9.46], "Si94": [2.82, 10.85, 5.51], "Si95": [10.83, 2.22, 8.73], "Si96": [7.42, 7.27, 5.51], "Si97": [6.92, 2.29, 3.3], "Si98": [4.01, 0.77, 10.15], "Si99": [7.69, 5.04, 4.53], "Si100": [-0.05, 0.58, 4.32], "Si101": [3.54, 8.89, 10.19], "Si102": [3.5, 2.04, 7.45], "Si103": [8.02, 7.8, 8.29], "Si104": [5.09, 9.05, 4.19], "Si105": [0.59, 9.96, 1.65], "Si106": [10.56, 8.5, 9.36], "Si107": [3.0, 5.06, 1.48], "Si108": [4.04, 10.19, 7.76], "Si109": [3.27, 5.05, 8.63], "Si110": [5.71, 8.76, 1.49], "H111": [3.68, 3.21, 4.56]}}, "gap_in_hse06_ev": 4.71, "gap_in_r2scan_ev": 3.81, "levels": [{"charges": "+1/0", "above_valence_edge_in_hse06_ev": 3.38, "below_conduction_edge_in_hse06_ev": 1.33, "above_valence_edge_in_r2scan_ev": 2.69, "notes_on_hse06": ["Here the spin changes on the atoms beside the H, and hardly on the H itself."]}, {"charges": "0/−1", "above_valence_edge_in_hse06_ev": 2.03, "below_conduction_edge_in_hse06_ev": 2.68, "above_valence_edge_in_r2scan_ev": 1.35, "notes_on_hse06": ["Here the spin changes on the atoms beside the H, and hardly on the H itself."]}, {"charges": "+1/−1", "above_valence_edge_in_hse06_ev": 2.71, "below_conduction_edge_in_hse06_ev": 2.0, "above_valence_edge_in_r2scan_ev": 2.02}], "vertical_levels": [{"from_charge": "+1", "to_charge": "0", "above_valence_edge_in_hse06_ev": 4.59, "below_conduction_edge_in_hse06_ev": 0.12}, {"from_charge": "0", "to_charge": "+1", "above_valence_edge_in_hse06_ev": 1.52, "below_conduction_edge_in_hse06_ev": 3.19}, {"from_charge": "0", "to_charge": "−1", "above_valence_edge_in_hse06_ev": 5.09, "below_conduction_edge_in_hse06_ev": -0.38, "notes_on_hse06": ["Here it lies within the conduction band."]}], "u_by_charge_in_hse06_ev": {"0": -1.35}, "states_in_hse06": [{"charge": "+1", "unpaired_electrons": 0, "carriers": "on or beside the defect", "lowest_of_the_charges_tried_at_fermi_levels": "below 2.71 eV", "formation_energy_in_hse06_ev": -1.81, "formation_energy_in_r2scan_ev": -1.16, "correction_included_in_hse06_ev": 0.3, "bonds_of_the_added_H": "N at 1.02 Å", "unpaired_electrons_tried_in_either_method": [0], "starts": {"HSE06": 1, "r²SCAN": 22}, "largest_force_ev_per_angstrom": 0.042, "relaxed_positions_of_atoms_that_moved_over_0.15_angstrom": {"H111": [4.46, 4.44, 3.11]}}, {"charge": "0", "unpaired_electrons": 1, "carriers": "on or beside the defect", "formation_energy_in_hse06_ev": 1.57, "formation_energy_in_r2scan_ev": 1.53, "bonds_of_the_added_H": "N at 1.01 Å", "atoms_with_most_spin": [{"atom": "Si107", "spin": 0.54, "from_the_added_atom_angstrom": 2.5, "bonds": "N at 1.77, N at 1.77, N at 1.91 Å"}, {"atom": "N32", "spin": 0.12, "from_the_added_atom_angstrom": 1.0, "bonds": "H at 1.01, Si at 1.73, Si at 1.78 Å"}], "other_minima": [{"uncorrected_energy_over_this_in_hse06_ev": -0.15, "unpaired_electrons": 1, "carriers": "some trapped elsewhere in the film"}], "unpaired_electrons_tried_in_either_method": [1], "starts": {"HSE06": 2, "r²SCAN": 24}, "largest_force_ev_per_angstrom": 0.033, "relaxed_positions_of_atoms_that_moved_over_0.15_angstrom": {"N3": [2.03, 6.56, 2.18], "N21": [6.56, 2.17, 1.68], "N32": [4.64, 3.95, 2.23], "Si81": [6.33, 3.93, 1.66], "Si107": [3.0, 5.3, 1.42], "H111": [4.57, 4.32, 3.17]}}, {"charge": "−1", "unpaired_electrons": 0, "lowest_of_the_charges_tried_at_fermi_levels": "above 2.71 eV", "formation_energy_in_hse06_ev": 3.6, "formation_energy_in_r2scan_ev": 2.88, "correction_included_in_hse06_ev": 0.22, "bonds_of_the_added_H": "Si at 1.47 Å", "unpaired_electrons_tried_in_either_method": [0], "starts": {"HSE06": 1, "r²SCAN": 17}, "largest_force_ev_per_angstrom": 0.013, "relaxed_positions_of_atoms_that_moved_over_0.15_angstrom": {"Si67": [3.44, 2.96, 2.8], "H111": [3.45, 3.18, 4.25]}}]}